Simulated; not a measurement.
{"formula": "Y2Si(PO4)2(P2O7)", "space_group": "P2_12_12", "property": "electric field gradients and quadrupole couplings", "method": {"name": "r²SCAN", "program": "dft", "known_error": "In our tests on 74 crystals, 83 quadrupole couplings of various elements lay typically 10% from the measured ones, and within 25% four times in five, though small ones can be far off."}, "notes": ["The gradients are for atoms at rest. Vzz is the tensor's principal value of largest size. A coupling is the size of eQVzz/h, for the isotope's tabulated quadrupole moment Q (Stone, IAEA, INDC(NDS)-0833, 2021). A site's number counts its element's sites in the structure's order.", "The remaining notes are on the crystal's structure and ground state.", "The gap in r²SCAN is typically 20 to 30% too narrow, by our tests."], "structure": {"cell": {"a": 7.008, "b": 16.356, "c": 5.461}, "sites": [["Y", "4c", 0.0938, 0.2837, 0.1324], ["Si", "2a", 0, 0, 0.5374], ["P", "4c", 0.088, 0.1692, 0.686], ["P", "4c", 0.1349, 0.4273, 0.6507], ["O", "2b", 0, 0.5, 0.5707], ["O", "4c", 0.0717, 0.0726, 0.7176], ["O", "4c", 0.0773, 0.7922, 0.8308], ["O", "4c", 0.0871, 0.1856, 0.4153], ["O", "4c", 0.093, 0.3981, 0.9033], ["O", "4c", 0.1226, 0.3656, 0.4512], ["O", "4c", 0.1645, 0.97, 0.3504], ["O", "4c", 0.2354, 0.6986, 0.1749]], "relaxed_in": "r²SCAN", "starting_structure": "a calculated one from the Materials Project"}, "values": {"sites": {"Y": {"Vzz_1e21_V_per_m2": 3.94, "asymmetry": 0.63}, "Si": {"Vzz_1e21_V_per_m2": -0.9, "asymmetry": 0.61}, "P1": {"Vzz_1e21_V_per_m2": 4.3, "asymmetry": 0.69}, "P2": {"Vzz_1e21_V_per_m2": -6.05, "asymmetry": 0.78}, "O1": {"Vzz_1e21_V_per_m2": 14.6, "asymmetry": 0.19, "Vzz_axis": "at 16° to its shortest bond (to P)", "isotope": "17O", "quadrupole_coupling_size_MHz": 9.02, "highest_NQR_line_MHz": 2.69}, "O2": {"Vzz_1e21_V_per_m2": 11.6, "asymmetry": 0.23, "Vzz_axis": "at 19° to its shortest bond (to P)", "isotope": "17O", "quadrupole_coupling_size_MHz": 7.17, "highest_NQR_line_MHz": 2.13}, "O3": {"Vzz_1e21_V_per_m2": 8.48, "asymmetry": 0.09, "Vzz_axis": "towards a neighbouring P", "isotope": "17O", "quadrupole_coupling_size_MHz": 5.25, "highest_NQR_line_MHz": 1.57}, "O4": {"Vzz_1e21_V_per_m2": 8.62, "asymmetry": 0.07, "Vzz_axis": "towards a neighbouring P", "isotope": "17O", "quadrupole_coupling_size_MHz": 5.34, "highest_NQR_line_MHz": 1.6}, "O5": {"Vzz_1e21_V_per_m2": 8.45, "asymmetry": 0.16, "Vzz_axis": "towards a neighbouring P", "isotope": "17O", "quadrupole_coupling_size_MHz": 5.23, "highest_NQR_line_MHz": 1.56}, "O6": {"Vzz_1e21_V_per_m2": 8.85, "asymmetry": 0.07, "Vzz_axis": "towards a neighbouring P", "isotope": "17O", "quadrupole_coupling_size_MHz": 5.48, "highest_NQR_line_MHz": 1.64}, "O7": {"Vzz_1e21_V_per_m2": 11.9, "asymmetry": 0.22, "Vzz_axis": "at 16° to its shortest bond (to P)", "isotope": "17O", "quadrupole_coupling_size_MHz": 7.36, "highest_NQR_line_MHz": 2.19}, "O8": {"Vzz_1e21_V_per_m2": 8.44, "asymmetry": 0.15, "Vzz_axis": "towards a neighbouring P", "isotope": "17O", "quadrupole_coupling_size_MHz": 5.23, "highest_NQR_line_MHz": 1.56}}}, "ground_state": {"method": "r²SCAN", "program": "dft", "energy_above_hull_meV_per_atom": 11, "magnetic_order": "none"}, "notes_on_the_results": {"notes": ["By Löwdin's projections, O1's p orbital along the axis of Vzz holds 1.48 electrons, and the two across it 1.83 each on average; O2's p orbital along the axis of Vzz holds 1.52 electrons, and the two across it 1.81 each on average; O7's p orbital along the axis of Vzz holds 1.53 electrons, and the two across it 1.81 each on average. These counts move charge from anions to cations, so they compare only between sites with like neighbours, and to about 0.03 electron. In our tests such counts followed large changes of a gradient, but not always those of about 10%."]}, "run_times": {"this_property": ["r²SCAN single point with electric field gradients (44 atoms, 72 k-points): 23 s on 16 vCPUs (AMD EPYC).", "r²SCAN single point (44 atoms, 72 k-points): 35 s on 16 vCPUs (AMD EPYC).", "Together these used 15 vCPU-minutes."]}}